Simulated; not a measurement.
{"film": "PtSi", "face": "PtSi(011)", "precursor": "Pt(CH3)3Cp", "co_reactants": ["SiH2Cl2"], "abbreviations": {"CpH": "cyclopentadiene, C5H6", "Cp": "cyclopentadienyl, C5H5"}, "about": "A calculated cycle of thermal atomic layer deposition (ALD), in growth on one face of the film itself, so it says nothing of nucleation on another material. Its values are calculated, and use a measurement only where they say so. The precursor and the process may never have been tried, and volatility wasn't calculated. * marks an adsorbed species, (g) a gas and (s) a solid. Formulas show which atoms are joined, and no multiple bonds.", "caveat": "In rev-vdW-DF2's tests of this slab with Cl, CO and an adatom, a finer k-mesh than the energies' moved an energy of adsorption by up to 0.02 eV (1.4%), and more held layers by 0.11 eV (9.7%), where the percentages are of those energies' mean size.", "series": ["Thermal ALD on PtSi(011) with SiH2Cl2, in which the metal's precursor changes", "Thermal ALD on PtSi(011) from Pt(CH3)3Cp, in which the co-reactant changes", "Thermal ALD from Pt(CH3)3Cp and SiH2Cl2, in which the film or its face changes"], "conditions": "Pt(CH3)3Cp at 10 Pa for 2 s, then SiH2Cl2 at 100 Pa for 10 s, each followed by 5 s in vacuum.", "method": {"slab": "The slab was cut from the crystal at rev-vdW-DF2's lattice (a = 5.657, b = 3.626, c = 5.967 Å), and is 8.2 Å thick, with its lowest 50% of atoms held and Si outermost. In rev-vdW-DF2 it had the lowest surface energy of 37 endings of 9 low-index faces that aren't polar, each in its smallest cell, at chemical potentials midway between those of the film's equilibria with its two neighbouring solids.", "dft": "Plane-wave PAW DFT in our DFT code. Each adsorbed fragment and each step was calculated alone on a slab about 11 to 14 Å wide. Learned potentials proposed poses and paths, and rev-vdW-DF2 gave the structures and the adsorbates' harmonic vibrations. r²SCAN+rVV10, optB88-vdW and RPBE are single points on those. optB88-vdW is close kin to rev-vdW-DF2, so their agreement shows little. RPBE has no dispersion, and can leave a molecule unbound on those structures, which acts as a false barrier to its landing, so its kinetics means little for bulky precursors.", "network": "The steps were listed by rule: the loss of each ligand, the scissions of small fragments, chosen transfers of H and of ligands, and the ways to volatile products. A step outside that list may be faster. A metal complex or silane that any of our cycles doses is taken only in the pose in which it lands, even where a step makes it on the face. Some have a form that is lower by 0.2 to about 2 eV, so such a step can be far too slow. A larger ligand breaks down only by the one or two routes that a rough search with the learned potential PET-MAD found easiest, and takes H in one order. That choice matters: for one Ru precursor, adding other cycles' carbon fragments cut the growth 7 to 600 times, and the precursor's own deposition thousands of times.", "rates": "Harmonic transition-state theory, on the adsorbates' own modes less a saddle's lowest, with those under 50 cm⁻¹ raised to that, and ideal gases with their full entropy. There's no tunnelling, and equivalent paths count once. Diffusion and a molecule's landing in its adsorbed state are assumed to have no barrier. An atom joins or leaves a solid, with no barrier, as a bare adatom. On a flat face a lone one usually lies well above the solid, so the last ligand may leave more easily at a real step or island. A metal atom can also do so with one of the face's O, as at a kink, and in a further run with one halogen. Either can give etching, which may or may not be real. Where DFT's layers of a compound film's own elements, or of Al or Zn, gather into islands, atoms also pass straight between those and the solids, which can speed etching as well as growth, though a step's values are a lone adatom's. Other atoms first have to leave theirs.", "simulation": "Our own mean-field rate equations, with 15 sites a nm² and nothing fitted to measurements, ran from the clean face for up to 100 cycles. Residues can go on building up for thousands, so even a growth that isn't marked as still changing may later fall, or stop. By-products never return, one with a metal, Si or B but no C or H leaves no faster than its vapour pressure in that functional allows (where it isn't also a reactant, and the calculated solids and 100 Pa of O2 can make it up; RPBE's is often many powers of ten above the others', and can give false etching), and the face keeps its structure. In a cycle, residues stay on top and block the face, and a solid that their chemical potentials favour is only noted. The precursor was also run by itself, on the steps that all its cycles on this face share, and once more with its metal's carbides, nitrides, oxides and phosphides free to grow and one atomic layer of the film within reach. Any carbon of its own can also become graphite, with no barrier, in a third such run, and in no other. In those three its own O, and its N except on a nitride, are crowded as its other fragments are. No other solid has a surface of its own, so the model can miss the growth of an oxide that ends a real window. The cycles ended sooner only where they repeated exactly, or were very slow to integrate. Any others are marked as still changing if their deposit varied by over 5% plus 0.005 atoms a nm² in the last 30, unless they swing. A swing's mean can depend on the time steps. The metal and each calculated compound of the film's two elements can grow, with no barrier to nucleation or to mixing, though a bare metal atom reaches a compound only through its pure solid, and one atomic layer of the earlier film can react in each cycle, or in the whole of a reactant's run by itself. Many windows rest on that depth. Pt2Si3 is left out, as it's unstable to PtSi and Si at 300 °C in all four functionals. Si or B that nothing takes up stays adsorbed, so its dose limits itself by assumption. Bare foreign adatoms that are under 1e-20 a site name no solid, unless the face also holds islands of them, or bare carbon chains. A gas whose solids weren't calculated is assumed to have another halide's vapour pressure: PtCl2 takes PtI2's. In rev-vdW-DF2 at 300 °C, 37 pairs of one metal's like chlorides, bromides and iodides, of which at least one was under 100 Pa, differed by a mean 0.8 powers of ten (6% of the free energy of vaporisation), and Mo's and Rh's fluorides by up to 4.", "crowding": "A fragment's binding weakens as in DFT's layers of it, or of one with the same two or more atoms other than H, and steeply beyond the densest, which a small cell can make too sharp for a large ligand. Any other, and NH3, is raised by the layer's spreading pressure times its van der Waals footprint, and if it's volatile by at most its binding. Any attraction in DFT's layers is left out, unless single atoms gather into islands. A gas with a calculated vapour pressure counts as volatile above 1e-4 Pa, a sharp switch that can itself start or stop the growth. Only this cycle's own layers lend their curves, so another cycle on this face may crowd the same fragment differently. A molecule that may lie on top of the layer takes almost no room, so one that evaporates slowly can pile up past a layer. A metal complex's saddle is raised as its reactants are, and any other by the mean of its two sides. There are no hydrogen bonds between unlike species, so NH3 and H2O are hindered too much. In 5678 of our rev-vdW-DF2 calculations of a fragment or a saddle in a layer of another, made after this rule was chosen, the mean rise was 0.52 eV, and 0.80 eV by this rule, whose mean error was 0.50 eV (77% of the rises' mean size). 40% of those layers were of O, CO, Cl or F, and 75% on pure metals. A full layer can jam, since a step's products need their whole size in it, which can give a false lack of growth. Growth can be very sensitive to those sizes: making one residue 7% smaller cut one cycle's a hundredfold, and giving fragments that differ only in H their own sizes, in place of one, moved some onsets by over 200 K, in several functionals alike. The model also assumes that H crowds only H, that bare metal atoms crowd only each other, that a co-reactant's own O, N, halogen, Si, B, Al or Zn species crowd only each other (but for O beside a halide or oxide precursor), and that all the rest crowd each other. In DFT's layers those groups do crowd each other. The assumption stands in for a real layer's defects and for reactions on top of it, so the groups' amounts can add up to more than a real face holds. One further run has a single group. Where a layer was calculated in two cells, and its lone fragment binds more strongly in the wider one than in the narrower, that gain is left out, as is any smaller repulsion."}, "checks_against_measurements": ["This model missed our pass mark against published processes (70% of each outcome right, and temperatures within 50 K, better than guessing their median and 75% in order). So did an earlier version, whose cases guided its changes. It ran at its own doses, on flat faces, and is fitted to no case, but wasn't built blind to any. Growth counted, self-limited or not, at any temperature that the paper tried, unless one foreign solid stayed favoured. The figures are rev-vdW-DF2's. Its new cases are too few for a pass. Of 6 processes that grew the metal, it grew it in 3, but all of those are just old cases with one more dose. In 6 that grew an oxide or a nitride, it grew no metal, but nothing else either. For 7 precursors, its temperatures of decomposition were a mean 219 K from the published ones (42% of the absolute temperature; +162 K with its sign), or 120 K (23%; +40 K) if their carbon can become graphite, against 85 K for guessing their median. Many of the published ones are only upper bounds, and one is disputed. On the old cases, which are no test of the changes, it grew the metal in 19 of the 24 that did (RPBE in 4, and rev-vdW-DF2 in 2 if every adsorbate crowds every other), and wrongly in 3 of the 11 that didn't. It was off by 78 K (16%; +58 K) in 18 lowest reported temperatures of growth, against 47 K for guessing, and by 267 K (50%; +255 K) in 8 of decomposition, or 126 K (24%; +37 K) with graphite, against 86 K. Temperatures outside 50 to 650 °C count as those ends, and without graphite 9 of the 15 precursors didn't decompose below 650 °C. Most of the processes that grew the metal burn the ligands of Ru, Rh or Ir, and none confirms the model's growth from a chloride, or of a silicide or an aluminide.", "Against the tabulated enthalpies of 26 whole reactions of 12 precursors (halides, carbonyls and RuO₄), for each molecule of precursor, the mean absolute error was 1.57 eV (47% of the mean size) in rev-vdW-DF2, 1.59 (47%) in r²SCAN+rVV10, 1.94 (57%) in optB88-vdW and 1.76 (52%) in RPBE. Every one was too far uphill in every method, so the methods' spread doesn't show this error. VASP repeated three of them in all but RPBE, and was a further 0.05 to 0.36 eV uphill (2% to 13% of the error). In rev-vdW-DF2, 93 differences between them of over 0.3 eV (5.1 on average) were 15% off, and 95% had the right sign. So rev-vdW-DF2 missed our pass mark (0.5 eV and 15%). For 3 that burn two precursors' ligands, the mean absolute error was 5.53 eV (8.9% of the mean size) in rev-vdW-DF2, 4.46 (7.1%) in r²SCAN+rVV10, 5.67 (9.1%) in optB88-vdW and 4.88 (7.8%) in RPBE. So rev-vdW-DF2 missed our pass mark (the same).", "Against 15 barriers of small molecules on Ru, Rh, Ir and NiAl, derived from measurements (three are those of functionals that match molecular beams, one of them RPBE), the mean absolute error was 0.41 eV (46% of the mean size) in rev-vdW-DF2, 0.50 (55%) in r²SCAN+rVV10, 0.35 (39%) in optB88-vdW and 0.16 (18%) in RPBE. On average rev-vdW-DF2 put the 7 from the gas 0.56 eV (77%) too low, the 5 splittings on the surface 0.29 eV (31%) too low and the 3 recombinations 0.28 eV (22%) too high. In rev-vdW-DF2, 29 differences between them of over 0.2 eV (0.87 on average) were 58% off, and 86% had the right sign. So rev-vdW-DF2 missed our pass mark (0.2 eV and 25%, with differences under 50% off and 85% right in sign). RPBE met it. Trends between faces are barely tested. No measured case had a halogen, a precursor or a large ligand, or was on Mo or a silicide.", "Against 9 binding energies of H, O and small molecules on Ru, Rh and Ir, derived from measurements, the mean absolute error was 0.33 eV (29% of the mean size) in rev-vdW-DF2, 0.49 (43%) in r²SCAN+rVV10, 0.33 (29%) in optB88-vdW and 0.29 (25%) in RPBE. In rev-vdW-DF2, all of them were too strong. RPBE's error is mostly that of NH₃ and two alkanes, which it binds too weakly or not at all. In rev-vdW-DF2, 7 differences between them of over 0.2 eV (0.61 on average) were 25% off, and 100% had the right sign. So rev-vdW-DF2 missed our pass mark (0.2 eV and 25%, with differences under 50% off and 85% right in sign). Trends between faces are barely tested. No measured case had a halogen, a precursor or a large ligand, or was on Mo or a compound."], "this_network": {"fragments": 88, "steps": {"with a saddle": 118, "with no saddle on their lowest proposed path": 5, "with an estimated top": 6, "dropped, since a fragment of theirs falls apart by itself": 1}, "layers": 14}, "how_steps_are_given": "Each functional's list is the reaction energy and the barrier (electronic, in eV), and log10 of the rate constant per second at 200, 300 and 400 °C. All are for the bare face, and count from reactants that lie apart, so crowding changes them. A rate is the constant times each reactant's coverage, and a landing's is for one site at its dose's pressure. The bonds and the prefactor are rev-vdW-DF2's, and the prefactor goes with the electronic barrier at 300 °C. The lists of fastest steps rank only scissions, chosen transfers and desorption, and not additions or most other reverse steps, which may be faster.", "cycle": {"simulation": "rev-vdW-DF2's at 450 °C", "outcome": "self-limited growth, with solid C favoured", "its last cycle's balance for each Pt atom, to two figures, without traces but with side reactions, which an endless supply of gas can make huge": "Pt(CH3)3Cp(g) + 51 SiH2Cl2(g) → 0.008 Pt6Si5(s) + 0.95 PtSi(s) + CpH(g) + 50 SiCl2(g) + 1.4 C2H4(g) + 0.098 C2H2(g) + 51 H2(g) + 2 HCl(g)", "route": "One closed route along that cycle's net flows, for one unit of PtSi. Others run beside it, so its net reaction needn't be the balance.", "net": {"reaction": "Pt(CH3)3Cp(g) + 5/2 SiH2Cl2(g) → PtSi(s) + CpH(g) + 3/2 SiCl2(g) + 3/2 C2H4(g) + 5/2 H2(g) + 2 HCl(g)", "electronic energy, and free energy at 200, 300 and 400 °C with each gas at 1 bar, in eV": {"rev-vdW-DF2": [2.36, -1.14, -1.77, -2.41], "r²SCAN+rVV10": [3.16, -0.34, -0.98, -1.61], "optB88-vdW": [2.52, -0.98, -1.61, -2.25], "RPBE": [2.2, -1.3, -1.93, -2.57]}, "agreement": "The functionals agree on the sign at 300 °C, where they differ by up to 0.95 eV, or 60% of its mean size.", "by_other_methods": {"about": "Enthalpy at 298 K, partly from measurement. The gases and the solid's free atoms are in each method, in Gaussians, with rev-vdW-DF2's vibrations. The atoms condense by their elements' measured enthalpies of sublimation (CRC Handbook, 2000), and a compound forms from its elements in rev-vdW-DF2. It has no spin–orbit coupling, whose lowering of a heavy atom would put deposition further downhill. No rate or simulation uses it. Against the tabulated enthalpies of 12 reductions of gaseous halides and oxides by H₂, the mean absolute error was 0.46 eV (20% of the mean size) in ωB97M-V, 0.55 (23%) in ωB97M(2) and 0.35 (15%) in CCSD(T). So ωB97M-V missed our pass mark (0.5 eV and 15%). On the 26 reactions by which the slabs' methods were checked, the mean absolute error was 0.72 eV (21% of the mean size) in ωB97M-V, 0.85 (25%) in ωB97M(2) and 0.32 (9.4%) in CCSD(T). On the 3 that burn ligands, the mean absolute error was 1.68 eV (2.7% of the mean size) in ωB97M-V, 1.68 (2.7%) in ωB97M(2) and 0.32 (2.1%) in CCSD(T) (on the 1 that gave a value). No scored case had Rh or Ir.", "enthalpy_at_25_°C_eV": {"CCSD(T)": 2.13, "ωB97M-V": 1.81, "ωB97M(2)": 2.44}}}, "doses": [{"dose": "Pt(CH3)3Cp", "sum": "Pt(CH3)3Cp(g) + 5/6 Si* → 1/6 Pt6Si5(s) + cyclo[CCCHCHCH]* + 3/2 C2H4(g) + 5/2 H2(g)", "steps": [{"step": "Pt(CH3)3Cp(g) → Pt(CH3)3(Cp)*", "rev-vdW-DF2": [-0.83, 0.0, 3.7, 3.6, 3.6], "r²SCAN+rVV10": [-1.06, 0.0, 3.7, 3.6, 3.6], "optB88-vdW": [-0.91, 0.0, 3.7, 3.6, 3.6], "RPBE": [0.12, 0.12, -3.1, -2.6, -2.3]}, {"step": "Pt(CH3)3(Cp)* → Pt(CH3)2(Cp)* + CH3*", "rev-vdW-DF2": [-2.98, 0.38, 8.5, 9.2, 9.6], "r²SCAN+rVV10": [-3.38, 0.42, 8.1, 8.8, 9.3], "optB88-vdW": [-2.93, 0.36, 8.8, 9.4, 9.8], "RPBE": [-2.26, 0.52, 7.0, 7.9, 8.6], "bonds_at_the_saddle": "Pt–C 2.32 Å", "log10_prefactor": 12.5}, {"step": "Pt(CH3)2(Cp)* → Pt(CH3)2* + (Cp)*", "rev-vdW-DF2": [-0.56, 0.25, 10.6, 11.0, 11.3], "r²SCAN+rVV10": [-0.66, 0.24, 10.7, 11.1, 11.4], "optB88-vdW": [-0.49, 0.28, 10.3, 10.7, 11.1], "RPBE": [-1.01, 0.26, 10.4, 10.9, 11.2], "bonds_at_the_saddle": "Pt–C 2.69 Å", "log10_prefactor": 13.2}, {"step": "(Cp)* → cyclo[CCHCHCHCH]* + H*", "note": "Its lowest proposed path had no saddle. Any further barrier is the height of a pose on that path over the lowest one.", "rev-vdW-DF2": [-0.09, 0.4, 2.7, 4.4], "r²SCAN+rVV10": [-0.19, -0.6, 1.9, 3.7], "optB88-vdW": [-0.17, 1.36, 0.5, 2.8, 4.5], "RPBE": [-0.25, 1.22, 2.0, 4.1, 5.5], "log10_prefactor": 14.8}, {"step": "cyclo[CCHCHCHCH]* → cyclo[CCCHCHCH]* + H*", "rev-vdW-DF2": [0.07, 1.33, 0.5, 2.7, 4.2], "r²SCAN+rVV10": [-0.05, 1.39, -0.2, 2.1, 3.8], "optB88-vdW": [0.07, 1.39, -0.2, 2.1, 3.8], "RPBE": [-0.06, 1.26, 1.1, 3.2, 4.7], "bonds_at_the_saddle": "C–H 1.62 Å", "log10_prefactor": 14.3}, {"step": "Pt(CH3)2* → Pt(CH3)* + CH3*", "rev-vdW-DF2": [-0.85, 0.0, 12.8, 12.8, 12.8], "r²SCAN+rVV10": [-0.98, 0.0, 13.0, 13.1, 13.1], "optB88-vdW": [-0.86, 0.0, 13.0, 13.1, 13.0], "RPBE": [-0.94, 0.0, 13.0, 13.0, 13.0], "bonds_at_the_saddle": "Pt–C 3.02 Å", "log10_prefactor": 12.8}, {"step": "Pt(CH3)* → Pt* + CH3*", "rev-vdW-DF2": [-0.53, 0.36, 8.0, 8.7, 9.1], "r²SCAN+rVV10": [-0.62, 0.33, 8.4, 9.0, 9.4], "optB88-vdW": [-0.53, 0.32, 8.4, 9.0, 9.4], "RPBE": [-0.22, 0.46, 7.0, 7.8, 8.4], "bonds_at_the_saddle": "Pt–C 2.85 Å", "log10_prefactor": 11.8}, {"step": "CH3* → CH2* + H*", "times": "3", "rev-vdW-DF2": [0.87, 1.88, -6.5, -3.2, -0.9], "r²SCAN+rVV10": [0.83, 2.0, -7.8, -4.3, -1.8], "optB88-vdW": [0.9, 1.95, -7.2, -3.8, -1.4], "RPBE": [1.0, 2.07, -8.6, -4.9, -2.3], "bonds_at_the_saddle": "C–H 1.79 Å", "log10_prefactor": 13.3}, {"step": "2 CH2* → C2H4*", "times": "3/2", "rev-vdW-DF2": [-1.33, 0.98, 4.3, 6.1, 7.3], "r²SCAN+rVV10": [-1.36, 1.03, 3.7, 5.6, 6.9], "optB88-vdW": [-1.36, 0.9, 5.1, 6.7, 7.9], "RPBE": [-1.52, 0.82, 5.9, 7.4, 8.4], "bonds_at_the_saddle": "C–C 2.93 Å", "log10_prefactor": 14.6}, {"step": "C2H4* → C2H4(g)", "times": "3/2", "rev-vdW-DF2": [1.8, 1.8, -1.3, 1.9, 4.1], "r²SCAN+rVV10": [2.14, 2.14, -4.9, -1.1, 1.6], "optB88-vdW": [1.76, 1.76, -0.9, 2.2, 4.4], "RPBE": [1.32, 1.32, 3.8, 6.1, 7.7], "log10_prefactor": 17.7}, {"step": "2 H* → H2*", "times": "5/2", "rev-vdW-DF2": [1.23, 1.66, -3.5, -0.6, 1.4], "r²SCAN+rVV10": [1.59, 1.9, -6.1, -2.7, -0.3], "optB88-vdW": [1.2, 1.7, -4.0, -1.0, 1.1], "RPBE": [1.2, 1.7, -3.9, -0.9, 1.2], "bonds_at_the_saddle": "H–H 0.98 Å", "log10_prefactor": 14.0}, {"step": "H2* → H2(g)", "times": "5/2", "rev-vdW-DF2": [0.05, 0.05, 11.8, 11.7, 11.6], "r²SCAN+rVV10": [0.05, 0.05, 11.8, 11.8, 11.7], "optB88-vdW": [0.07, 0.07, 11.6, 11.5, 11.5], "RPBE": [-0.01, 0.0, 12.4, 12.3, 12.1], "log10_prefactor": 12.2}, {"step": "Pt* → Pt(s)", "reaction_energy_eV": {"rev-vdW-DF2": -0.51, "r²SCAN+rVV10": -0.51, "optB88-vdW": -0.49, "RPBE": -0.42}}, {"step": "Pt(s) + Si* → PtSi(s)", "reaction_energy_eV": {"rev-vdW-DF2": -1.54, "r²SCAN+rVV10": -1.6, "optB88-vdW": -1.52, "RPBE": -1.53}}, {"step": "6 PtSi(s) → Pt6Si5(s) + Si*", "times": "1/6", "reaction_energy_eV": {"rev-vdW-DF2": 0.8, "r²SCAN+rVV10": 0.7, "optB88-vdW": 0.73, "RPBE": 0.7}}]}, {"dose": "SiH2Cl2", "sum": "1/6 Pt6Si5(s) + cyclo[CCCHCHCH]* + 5/2 SiH2Cl2(g) → PtSi(s) + CpH(g) + 3/2 SiCl2(g) + 2 HCl(g) + 5/6 Si*", "steps": [{"step": "SiH2Cl2(g) → SiH2Cl2*", "times": "5/2", "rev-vdW-DF2": [-0.36, 0.0, 4.9, 4.9, 4.8], "r²SCAN+rVV10": [-0.4, 0.0, 4.9, 4.9, 4.8], "optB88-vdW": [-0.46, 0.0, 4.9, 4.9, 4.8], "RPBE": [0.22, 0.22, -0.7, 0.0, 0.5]}, {"step": "SiH2Cl2* → SiHCl2* + H*", "times": "5/2", "rev-vdW-DF2": [-1.32, 0.33, 9.2, 9.7, 10.1], "r²SCAN+rVV10": [-1.6, 0.31, 9.5, 9.9, 10.2], "optB88-vdW": [-1.26, 0.4, 8.5, 9.1, 9.5], "RPBE": [-1.31, 0.34, 9.1, 9.6, 10.0], "bonds_at_the_saddle": "Si–H 1.62 Å", "log10_prefactor": 12.6}, {"step": "SiHCl2* → SiHCl* + Cl*", "times": "5/2", "note": "Its lowest proposed path had no saddle. Any further barrier is the height of a pose on that path over the lowest one.", "rev-vdW-DF2": [-0.33, 0.27, 10.1, 10.7, 11.1], "r²SCAN+rVV10": [-0.33, 0.37, 9.1, 9.9, 10.4], "optB88-vdW": [-0.28, 0.34, 9.4, 10.1, 10.6], "RPBE": [-0.2, 0.57, 7.0, 8.1, 8.9], "log10_prefactor": 13.1}, {"step": "SiHCl* → SiCl* + H*", "times": "5/2", "rev-vdW-DF2": [-0.47, 0.46, 8.9, 9.7, 10.3], "r²SCAN+rVV10": [-0.59, 0.41, 9.5, 10.2, 10.7], "optB88-vdW": [-0.42, 0.52, 8.3, 9.2, 9.8], "RPBE": [-0.47, 0.47, 8.9, 9.7, 10.2], "bonds_at_the_saddle": "Si–H 1.96 Å", "log10_prefactor": 13.8}, {"step": "cyclo[CCCHCHCH]* + H* → cyclo[CCHCHCHCH]*", "rev-vdW-DF2": [-0.07, 1.25, 0.1, 2.4, 3.9], "r²SCAN+rVV10": [0.05, 1.44, -1.9, 0.7, 2.5], "optB88-vdW": [-0.07, 1.31, -0.6, 1.8, 3.5], "RPBE": [0.06, 1.32, -0.6, 1.8, 3.4], "bonds_at_the_saddle": "C–H 1.62 Å", "log10_prefactor": 13.4}, {"step": "cyclo[CCHCHCHCH]* + H* → (Cp)*", "note": "Its lowest proposed path had no saddle. Any further barrier is the height of a pose on that path over the lowest one.", "rev-vdW-DF2": [0.09, -2.1, 0.5, 2.3], "r²SCAN+rVV10": [0.19, 1.66, -4.2, -1.2, 0.9], "optB88-vdW": [0.17, 1.53, -2.9, -0.1, 1.8], "RPBE": [0.25, -2.2, 0.4, 2.3], "log10_prefactor": 13.3}, {"step": "(Cp)* + H* → CpH*", "rev-vdW-DF2": [-0.33, 1.12, 1.6, 3.6, 5.1], "r²SCAN+rVV10": [-0.27, 1.29, -0.2, 2.1, 3.8], "optB88-vdW": [-0.38, 1.12, 1.6, 3.7, 5.1], "RPBE": [-0.28, 1.11, 1.8, 3.8, 5.2], "bonds_at_the_saddle": "C–H 1.36 Å", "log10_prefactor": 13.5}, {"step": "CpH* → CpH(g)", "rev-vdW-DF2": [2.18, 2.18, -4.1, -0.2, 2.5], "r²SCAN+rVV10": [2.59, 2.59, -8.4, -3.8, -0.5], "optB88-vdW": [2.17, 2.17, -4.0, -0.1, 2.5], "RPBE": [1.18, 1.18, 6.6, 8.6, 10.0], "log10_prefactor": 19.0}, {"step": "SiCl* → Cl* + Si*", "rev-vdW-DF2": [-0.25, 0.35, 8.9, 9.5, 10.0], "r²SCAN+rVV10": [-0.47, 0.43, 8.0, 8.8, 9.3], "optB88-vdW": [-0.22, 0.36, 8.8, 9.4, 9.9], "RPBE": [-0.34, 0.45, 7.8, 8.6, 9.2], "bonds_at_the_saddle": "Si–Cl 2.35 Å", "log10_prefactor": 12.6}, {"step": "Pt6Si5(s) + Si* → 6 PtSi(s)", "times": "1/6", "reaction_energy_eV": {"rev-vdW-DF2": -0.8, "r²SCAN+rVV10": -0.7, "optB88-vdW": -0.73, "RPBE": -0.7}}, {"step": "SiCl* + Cl* → SiCl2*", "times": "3/2", "rev-vdW-DF2": [0.47, 0.84, 3.8, 5.4, 6.5], "r²SCAN+rVV10": [0.6, 0.95, 2.7, 4.4, 5.6], "optB88-vdW": [0.43, 0.85, 3.8, 5.3, 6.4], "RPBE": [0.52, 0.99, 2.2, 4.0, 5.3], "bonds_at_the_saddle": "Si–Cl 3.04 Å", "log10_prefactor": 12.8}, {"step": "SiCl2* → SiCl2(g)", "times": "3/2", "rev-vdW-DF2": [2.11, 2.11, -4.5, -0.8, 1.8], "r²SCAN+rVV10": [2.44, 2.44, -7.9, -3.6, -0.6], "optB88-vdW": [2.11, 2.11, -4.5, -0.8, 1.8], "RPBE": [1.39, 1.39, 3.2, 5.6, 7.2], "log10_prefactor": 17.8}, {"step": "Cl* + H* → HCl*", "times": "2", "rev-vdW-DF2": [1.94, 2.08, -8.4, -4.6, -2.0], "r²SCAN+rVV10": [2.29, 2.4, -11.8, -7.4, -4.4], "optB88-vdW": [1.94, 2.12, -8.8, -5.0, -2.3], "RPBE": [1.93, 2.08, -8.4, -4.6, -2.0], "bonds_at_the_saddle": "Cl–H 1.43 Å", "log10_prefactor": 13.7}, {"step": "HCl* → HCl(g)", "times": "2", "rev-vdW-DF2": [0.24, 0.24, 11.8, 12.1, 12.3], "r²SCAN+rVV10": [0.26, 0.26, 11.6, 11.9, 12.1], "optB88-vdW": [0.28, 0.28, 11.3, 11.7, 12.0], "RPBE": [-0.05, 0.0, 13.0, 13.1, 13.1], "log10_prefactor": 14.2}]}]}, "competing_reactions": {"fastest_steps_of_each_reactant_and_ligand": {"Pt(CH3)3(Cp)*": [{"step": "Pt(CH3)3(Cp)* → Pt(CH3)3Cp(g)", "rev-vdW-DF2": [0.83, 0.83, 9.7, 11.0, 11.9], "r²SCAN+rVV10": [1.06, 1.06, 7.2, 9.0, 10.2], "optB88-vdW": [0.91, 0.91, 8.8, 10.3, 11.3], "RPBE": [-0.12, 0.0, 13.0, 13.1, 13.1], "log10_prefactor": 18.3}, {"step": "Pt(CH3)3(Cp)* → Pt(CH3)2(Cp)* + CH3*", "values": "as above"}, {"step": "Pt(CH3)3(Cp)* → Pt(cyclo[CCHCHCHCH])(CH3)3* + H*", "rev-vdW-DF2": [-1.56, 0.64, 6.9, 7.9, 8.5], "r²SCAN+rVV10": [-1.93, 0.65, 6.9, 7.8, 8.5], "optB88-vdW": [-1.61, 0.68, 6.5, 7.5, 8.2], "RPBE": [-0.95, 0.96, 3.6, 5.1, 6.1], "bonds_at_the_saddle": "C–H 1.52 Å", "log10_prefactor": 13.5}], "SiH2Cl2*": [{"step": "SiH2Cl2* → SiH2Cl2(g)", "rev-vdW-DF2": [0.36, 0.36, 12.4, 12.9, 13.1], "r²SCAN+rVV10": [0.4, 0.4, 11.9, 12.5, 12.8], "optB88-vdW": [0.46, 0.46, 11.3, 12.0, 12.4], "RPBE": [-0.22, 0.0, 13.0, 13.1, 13.1], "log10_prefactor": 16.0}, {"step": "SiH2Cl2* → SiHCl2* + H*", "values": "as above"}, {"step": "SiH2Cl2* → SiH2Cl* + Cl*", "rev-vdW-DF2": [-1.33, 0.43, 7.9, 8.7, 9.2], "r²SCAN+rVV10": [-1.58, 0.42, 8.1, 8.8, 9.3], "optB88-vdW": [-1.27, 0.52, 6.9, 7.8, 8.5], "RPBE": [-1.34, 0.67, 5.4, 6.6, 7.4], "bonds_at_the_saddle": "Cl–Si 2.43 Å", "log10_prefactor": 12.4}], "CH3*": [{"step": "CH3* → CH2* + H*", "values": "as above"}, {"step": "CH3* → CH3(g)", "rev-vdW-DF2": [3.03, 3.03, -14.7, -9.3, -5.6], "r²SCAN+rVV10": [3.08, 3.08, -15.2, -9.8, -6.0], "optB88-vdW": [2.99, 2.99, -14.3, -9.0, -5.3], "RPBE": [2.65, 2.65, -10.7, -6.0, -2.8], "log10_prefactor": 17.3}], "(Cp)*": [{"step": "(Cp)* → cyclo[CCHCHCHCH]* + H*", "values": "as above"}, {"step": "(Cp)* → CHCHCHCHCH*", "rev-vdW-DF2": [0.3, 1.79, -4.5, -1.2, 1.1], "r²SCAN+rVV10": [0.24, 1.89, -5.5, -2.1, 0.4], "optB88-vdW": [0.15, 1.66, -3.1, -0.1, 2.0], "RPBE": [0.26, 1.69, -3.4, -0.3, 1.8], "bonds_at_the_saddle": "C–C 2.33 Å", "log10_prefactor": 14.5}]}, "the_precursor_alone": {"about": "One dose and purge of the precursor on the clean face at 400 °C, in rev-vdW-DF2's simulation.", "gases_given_off_less_taken_up_per_nm2": {"H2(g)": 1.2, "Pt(CH3)3Cp(g)": -1.1, "C2H4(g)": 0.39, "CpH(g)": 0.13}, "left_on_each_nm2": {"CH3*": 2.6, "cyclo[CCCHCHCH]*": 1.0, "H*": 0.15}, "one_of_its_routes": "5 PtSi(s) + Pt(CH3)3Cp(g) → Pt6Si5(s) + cyclo[CCCHCHCH]* + H2(g) + 3 CH3*", "steps": [{"step": "Pt(CH3)3Cp(g) → Pt(CH3)3(Cp)*", "values": "as above"}, {"step": "Pt(CH3)3(Cp)* → Pt(CH3)2(Cp)* + CH3*", "values": "as above"}, {"step": "Pt(CH3)2(Cp)* → Pt(CH3)2* + (Cp)*", "values": "as above"}, {"step": "(Cp)* → cyclo[CCHCHCHCH]* + H*", "values": "as above"}, {"step": "cyclo[CCHCHCHCH]* → cyclo[CCCHCHCH]* + H*", "values": "as above"}, {"step": "Pt(CH3)2* → Pt(CH3)* + CH3*", "values": "as above"}, {"step": "Pt(CH3)* → Pt* + CH3*", "values": "as above"}, {"step": "2 H* → H2*", "values": "as above"}, {"step": "H2* → H2(g)", "values": "as above"}, {"step": "Pt* → Pt(s)", "values": "as above"}, {"step": "6 PtSi(s) → Pt6Si5(s) + Si*", "values": "as above"}, {"step": "Pt(s) + Si* → PtSi(s)", "values": "as above"}]}, "by_thermodynamics": {"about": "Each reactant's most favourable overall reaction by itself or with the film, whatever its rate, among the calculated solids and this network's gases, by rev-vdW-DF2's free energy at 300 °C.", "Pt(CH3)3Cp": {"reaction": "PtSi(s) + Pt(CH3)3Cp(g) → Pt2Si(s) + 9/2 C(s) + 7/2 CH4(g)", "electronic energy, and free energy at 200, 300 and 400 °C with each gas at 1 bar, in eV": {"rev-vdW-DF2": [-5.64, -6.93, -7.18, -7.41], "r²SCAN+rVV10": [-5.93, -7.22, -7.47, -7.7], "optB88-vdW": [-5.72, -7.01, -7.25, -7.49], "RPBE": [-5.15, -6.45, -6.69, -6.92]}, "agreement": "The functionals agree on the sign at 300 °C, where they differ by up to 0.78 eV, or 11% of its mean size."}, "SiH2Cl2": {"reaction": "SiH2Cl2(g) → 1/2 Si(s) + 1/2 SiCl4(g) + H2(g)", "electronic energy, and free energy at 200, 300 and 400 °C with each gas at 1 bar, in eV": {"rev-vdW-DF2": [-0.11, -0.29, -0.31, -0.35], "r²SCAN+rVV10": [-0.09, -0.27, -0.3, -0.33], "optB88-vdW": [-0.08, -0.26, -0.29, -0.32], "RPBE": [0.05, -0.13, -0.16, -0.19]}, "agreement": "The functionals agree on the sign at 300 °C, where they differ by up to 0.15 eV, or 57% of its mean size."}}, "decomposition_in_the_gas": {"method": "Single points in Gaussian bases in our DFT code, on PBE0-D3(BJ) structures, for the single steps that a search with the learned potential OrbMol-v2 found likeliest. Saddles have transition-state theory's rates, and bonds that break without one a ceiling, from rejoining at every collision. The rates are for 10 Pa of the vapour in 100 Pa of N2, and are forward ones alone, so less is lost where the products rejoin. Surfaces, chains and routes of several steps aren't counted, and can be far faster. Against 5 measured rates of silanes' and aluminium alkyls' eliminations at high pressure, the rates were off by a mean factor of 18.1 in ωB97M-V, 19.8 in PBE0-D3(BJ) and 86.0 in r²SCAN-D4. As free-energy barriers, in ωB97M-V, 8 differences between them of over 0.2 eV (0.68 on average) were 29% off, and 100% had the right sign. So ωB97M-V missed our pass mark (tenfold, with differences under 50% off and 85% right in sign). No transition metal's rate was checked, nor the slowing at low pressure. These rates aren't in the simulation.", "Pt(CH3)3Cp": {"fastest_at_400_°C": "Pt(CH3)3Cp → Pt(CH3)2Cp + CH3", "doubts": ["The total lacks Pt(CH3)3Cp → Pt(cyclo[CCHCHCHCH])(CH3)2 + CH4, which has no rate but may be faster."], "log10 of a ceiling on the calculated channels' forward rate per second at 200, 300 and 400 °C": {"ωB97M-V": [-4.9, -0.8, 2.1], "PBE0-D3(BJ)": [-4.5, -0.5, 2.4], "r²SCAN-D4": [-3.4, 0.5, 3.2], "ωB97M(2)": [-6.5, -2.1, 1.0], "CCSD(T)": [-6.0, -1.7, 1.3]}}, "SiH2Cl2": {"fastest_at_400_°C": "SiH2Cl2 → SiHCl + HCl", "log10 of the calculated channels' forward rate per second at 200, 300 and 400 °C": {"ωB97M-V": [-18.9, -13.3, -9.4], "PBE0-D3(BJ)": [-17.4, -12.1, -8.4], "r²SCAN-D4": [-18.2, -12.7, -8.9], "ωB97M(2)": [-19.7, -14.0, -10.0], "CCSD(T)": [-19.3, -13.6, -9.7]}}}}, "simulated_growth": {"about": "Simulated every 25 °C. Growth is the metal's atoms a nm² in the last cycle, and counts from 0.15. It's unlimited, as in chemical vapour deposition, if it's over 30 or if a dose of the precursor by itself still deposits over a quarter as much after 200 to 1,900 s of it, on the shared steps, which lack any traps or routes that this cycle's add. That deposit may then still be changing, by tenfold or more. What one reactant deposits otherwise is named at about that share, and etching is a net loss of the metal. Such rates assume an endless supply of gas. Self-limited growth needn't be saturated, since the cycle may clear the residues that stop a reactant by itself. A window is where growth is self-limited, the metal's share of the deposit is within 9 at.% of the film's, the precursor doesn't go on depositing with its residues, and no foreign solid is named. One is named only if it's favoured at the end of every dose (in unlimited growth, of the precursor's), among the elements and the incomplete set of compounds, nearly all binary, that were calculated. The face also has to hold over one atom a nm² of each of its foreign elements, even if only in whole ligands, so a solid may be favoured within a window too. Of several, the one that gains most for each of its atoms is named, though another may be more stable. Where the cycles swing, and no solid passes that test in all of them, one that passes it in over half of them is named. All four functionals put every checked deposition from a halide, a carbonyl or RuO4 too far uphill, by about half of its enthalpy's mean size, so a lack of growth, or etching, may be false even where they agree.", "doubt": "The precursor's carbon has no sink in the model's main runs, so any that stays shuts the face, and limits the growth by assumption. A lack of deposition by the precursor alone, or a window's upper end, is therefore no sign that it's stable. In the other limit, if its carbon can also become graphite with no barrier, which may be too easy, the precursor alone first goes on depositing at 650 °C in rev-vdW-DF2. Only bare C atoms and chains become graphite, so any other fragments can jam the face, and delay that by over 100 K. ", "rev-vdW-DF2": {"outcomes": {"50 to 175 °C": "no growth of PtSi", "200 to 425 °C": "no growth of PtSi, with solid C favoured", "450 to 575 °C": "self-limited growth, with solid C favoured", "600 °C": "no growth of PtSi, with solid C favoured", "625 to 650 °C": "self-limited growth, with solid C favoured"}, "°C": [100, 150, 200, 250, 300, 350, 400], "Pt in a cycle": [0, 0, 0, 0, 0, 0.019, 0.035], "Si in a cycle": [0, 0, 0, 0, 0, 0.0079, 0.034], "Pt from the precursor alone, with no sink for its carbon": [0, 0, 0, 0, 0, 0.016, 0.0087], "Pt from the precursor alone, if its residues can form solids, and its carbon graphite, with no barrier": [0, 0, 0, 0, 0, 0.016, 0.0087], "still_changing_in_the_last_cycle": "325 to 350 °C", "C left in broken ligands by its first dose": [0.9, 2.4, 4.0, 4.4, 4.6, 4.6, 5.0], "at_400_°C_where_the_cycles_give_no_growth": {"left_on_each_nm2": {"Cl*": 5.1, "cyclo[CCCHCHCH]*": 2.4, "CH3*": 0.14, "H*": 0.051}, "most_limiting_step": "SiH2Cl2* → SiHCl2* + H*, in the dose and purge of SiH2Cl2. Its barrier on the bare face is 0.33 eV. Made ten times faster both ways, it raises the growth a few cycles later from 0.035 to 0.13, the most of 23 tried that pile up no residue. Over the last 20 of 200 more cycles the mean growth is 0.12 with that haste, and 0.035 without."}}, "r²SCAN+rVV10": {"outcomes": {"50 to 225 °C": "no growth of PtSi", "250 to 650 °C": "no growth of PtSi, with solid C favoured"}, "°C": [100, 150, 200, 250, 300, 350, 400], "Pt in a cycle": [0, 0, 0, 0, 0, 0.02, 0.0069], "Si in a cycle": [0, 0, 0, 0, 0, 0, 0], "Pt from the precursor alone, with no sink for its carbon": [0, 0, 0, 0, 0, 0.013, 0.022], "Pt from the precursor alone, if its residues can form solids, and its carbon graphite, with no barrier": [0, 0, 0, 0, 0, 0.013, 0.022], "still_changing_in_the_last_cycle": "400 and 475 °C", "where_the_layer_swings_from_cycle_to_cycle_so_that_the_last_ones'_mean_is_given": "425 °C", "C left in broken ligands by its first dose": [2.5, 4.2, 5.8, 5.3, 5.0, 5.1, 5.2], "at_400_°C_where_the_cycles_give_no_growth": {"left_on_each_nm2": {"Cl*": 5.1, "cyclo[CCCHCHCH]*": 3.8, "H*": 0.32}, "most_limiting_step": "SiH2Cl2* → SiHCl2* + H*, in the dose and purge of SiH2Cl2. Its barrier on the bare face is 0.31 eV. Made ten times faster both ways, it raises the growth a few cycles later from 0.0031 to 0.0047, the most of 1 tried that pile up no residue. Over the last 20 of 200 more cycles the mean growth is 0.0059 with that haste, and 0.001 without."}}, "optB88-vdW": {"outcomes": {"50 to 200 °C": "no growth of PtSi", "225 to 450 °C": "no growth of PtSi, with solid C favoured", "475 to 650 °C": "self-limited growth, with solid C favoured"}, "°C": [100, 150, 200, 250, 300, 350, 400], "Pt in a cycle": [0, 0, 0, 0, 0.0063, 0.029, 0.015], "Si in a cycle": [0, 0, 0, 0, 0.0062, 0, 0.019], "Pt from the precursor alone, with no sink for its carbon": [0, 0, 0, 0, 0, 0.021, 0.0077], "Pt from the precursor alone, if its residues can form solids, and its carbon graphite, with no barrier": [0, 0, 0, 0, 0, 0.021, 0.0077], "still_changing_in_the_last_cycle": "325 to 375 °C", "earlier_cycles_that_did_grow_where_the_last_doesn't,_if_ten_or_more": {"400 °C": 13}, "C left in broken ligands by its first dose": [2.2, 3.8, 4.7, 4.9, 4.9, 5.0, 5.5], "at_400_°C_where_the_cycles_give_no_growth": {"left_on_each_nm2": {"Cl*": 5.1, "cyclo[CCCHCHCH]*": 3.8, "H*": 0.082}, "most_limiting_step": "SiH2Cl2* → SiHCl2* + H*, in the dose and purge of SiH2Cl2. Its barrier on the bare face is 0.40 eV. Made ten times faster both ways, it raises the growth a few cycles later from 0.015 to 0.11, the most of 21 tried that pile up no residue. Over the last 20 of 200 more cycles the mean growth is 0.11 with that haste, and 0.022 without."}}, "RPBE": {"outcomes": {"50 to 650 °C": "no growth of PtSi"}, "°C": [100, 150, 200, 250, 300, 350, 400], "Pt in a cycle": [0, 0, 0, 0, 0, 0, 0], "Si in a cycle": [0, 0, 0, 0, 0, 0, 0], "Pt from the precursor alone, with no sink for its carbon": [0, 0, 0, 0, 0, 0, 0], "Pt from the precursor alone, if its residues can form solids, and its carbon graphite, with no barrier": [0, 0, 0, 0, 0, 0, 0], "C left in broken ligands by its first dose": [0, 0, 0, 0, 0, 0, 0], "at_400_°C_where_the_cycles_give_no_growth": {"left_on_each_nm2": {"Cl*": 1.7, "Si*": 1.0, "H*": 0.054}, "most_limiting_step": "Pt(CH3)3(Cp)* → Pt(CH3)2(Cp)* + CH3*, in the dose and purge of Pt(CH3)3Cp. Its barrier on the bare face is 0.52 eV. Made ten times faster both ways, it raises the growth a few cycles later from 6.3e-06 to 4.2e-05, the most of 20 tried that pile up no residue. Over the last 20 of 200 more cycles the mean growth is 4.2e-05 with that haste, and 6.3e-06 without."}}, "rev-vdW-DF2, if every adsorbate crowds every other": {"50 to 225 °C": "no growth of PtSi", "250 to 350 °C": "no growth of PtSi, with solid C favoured", "375 to 450 °C": "no growth of PtSi", "475 to 600 °C": "self-limited growth", "625 to 650 °C": "no growth of PtSi"}, "rev-vdW-DF2, if a metal atom can join or leave the film with one halogen, as at a kink": {"50 to 175 °C": "no growth of PtSi", "200 to 425 °C": "no growth of PtSi, with solid C favoured", "450 to 575 °C": "self-limited growth, with solid C favoured", "600 °C": "no growth of PtSi, with solid C favoured", "625 to 650 °C": "self-limited growth, with solid C favoured"}}, "one_simulated_cycle": {"about": "Cycle 100 of rev-vdW-DF2's simulation at 450 °C, on each nm². Only the largest amounts are given.", "doses": [{"dose": "Pt(CH3)3Cp", "gases_given_off_less_taken_up": {"H2(g)": 0.4, "C2H4(g)": 0.23, "Pt(CH3)3Cp(g)": -0.17, "HCl(g)": 0.015, "C2H2(g)": 0.013, "CpH(g)": 0.0087}, "left_after_its_purge": {"Cl*": 4.9, "cyclo[CCCHCHCH]*": 2.4, "Si*": 0.13, "CH3*": 0.058, "CHCHCH*": 0.053}, "change_in_solids": {"Pt6Si5(s)": 0.03}}, {"dose": "SiH2Cl2", "gases_given_off_less_taken_up": {"SiH2Cl2(g)": -8.7, "SiCl2(g)": 8.6, "H2(g)": 8.3, "HCl(g)": 0.32, "CpH(g)": 0.16, "C2H4(g)": 0.013}, "left_after_its_purge": {"Cl*": 4.9, "cyclo[CCCHCHCH]*": 2.3, "Si*": 0.28, "CHCHCH*": 0.054}, "change_in_solids": {"PtSi(s)": 0.17, "Pt6Si5(s)": -0.029}}]}, "simulated_window_up_to_400_°C": {"rev-vdW-DF2": "none", "r²SCAN+rVV10": "none", "optB88-vdW": "none", "RPBE": "none", "agreement": "No functional has one.", "rev-vdW-DF2, if every adsorbate crowds every other": "none", "rev-vdW-DF2, if a metal atom can join or leave the film with one halogen, as at a kink": "none"}}